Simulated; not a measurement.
{"material": "Fd-3m ZnGa₂O₄(100) on Fm-3m Pd(100)", "what": "A dielectric film's permittivity, and the inverse capacitance of its ideal interface, calculated in r²SCAN+rVV10", "check_against_measurements": "The interface capacitance from this method failed its check against measurements, so it is only an ideal, abrupt interface's and shouldn't be taken for a real device's. On six measured capacitors it did worse than guessing, being about 60 m²/F too low for two of amorphous Al₂O₃, for which sapphire stood in, and from 7 too low to 9 too high for the others. The permittivities were far better than guessing, but also missed the bars that were set beforehand: the static one through a few crystals with soft modes, and the electronic one narrowly.", "cell": {"method": "Both lattices are from r²SCAN+rVV10 in VASP, and the electrode is strained to fit the film. This is the pair's smallest fit, whose faces needn't be those that would grow. The learned potential PET-MAD, with D3's dispersion, relaxed 30 placings and chose the endings and how the two lie. r²SCAN+rVV10 in our DFT code then relaxed the stack to 0.01 eV/Å, within any symmetry that it nearly had, and with the electrode's last 3 Å held where that potential left it. The DFT runs have no spin. It wasn't searched for unstable modes, and nothing tests whether the two would react.", "film": {"bulk_lattice_lengths_A": [8.322, 8.322, 8.322], "atoms": 77, "thickness_between_outer_atoms_A": 23.1, "plane_at_the_interface_before_relaxing": "2 O and 1 Ga"}, "electrode": {"bulk_lattice_lengths_A": [3.897, 3.897, 3.897], "atoms": 25, "thickness_between_outer_atoms_A": 8.4, "plane_at_the_interface_before_relaxing": "5 Pd", "strain_in_the_plane": "−4.5% and −4.5%"}, "shortest_distance_across": "2.02 Å, from the electrode's Pd to the film's O"}, "definitions": "The permittivity is along the film's normal. For a film of thickness t, 1/C per area is t/(ε ε₀) plus this one interface's inverse capacitance, and a capacitor's other interface adds its own. t counts from where the film would begin if all its atoms had the density of its middle, and each Å by which that plane is moved into the film adds 11.29/ε m²/F. A negative value only means that the film acts thinner than t. The added oxide thickness is the same quantity in Å of SiO₂. The electrode's imperfect screening is included. A small part of that, the Fermi level's rise within its bands, was worked out from its levels outside the program. Here t counts from 1.45 Å above the electrode's highest atom. Our DFT code's own output counts t from the input's dielectric_boundary, midway between the two sides, and lacks that small part, so it prints another value.", "with_relaxed_ions": {"method": "r²SCAN+rVV10, on 5×5 k-points with 0.15 eV of Gaussian smearing. A charged sheet over the film draws in 3×10¹² electrons per cm², and the values come from a straight line through the potential's change in the film. The ions relax in its field, at 0 K, with the film free along its normal and in shear but clamped in its plane. Constant forces cancel those that the first relaxation left.", "program": "Our DFT code (PAW, 500 eV)", "known_error": "The permittivity was a median of 4% from measurements at room temperature, on 39 crystals, but four of the five measured above 30 came out 18 to 110% too high. The inverse capacitance failed its check, and in trials on about 40 stacks a thicker film, a tighter relaxation or an electrode's finer k-mesh moved it by up to 0.8 m²/F, but for one that then fell into another structure.", "warnings": ["Some of these results are doubtful; see the notes after them."], "errors_from_the_lines_bend_and_any_leak_alone": {"permittivity": 0.2, "inverse_capacitance_m2_per_F": 0.2}, "static_permittivity": 10.5, "inverse_interface_capacitance_m2_per_F": -0.4, "added_oxide_thickness_A": -0.2, "notes_on_the_results": {"warnings": ["The gate stack's results may be inaccurate because the permittivity varies by 1.6% near the middle of the film. Use a thicker film of one material."]}}, "with_frozen_ions": {"method": "r²SCAN+rVV10, on 5×5 k-points with 0.15 eV of Gaussian smearing. A charged sheet over the film draws in 3×10¹² electrons per cm², and the values come from a straight line through the potential's change in the film. The ions are frozen.", "program": "Our DFT code (PAW, 500 eV)", "known_error": "The permittivity was 5% too high on average, against 36 measured crystals. This inverse capacitance wasn't compared with measurements. A k-mesh twice as fine moved it by up to 0.3 m²/F on ten electrodes. VASP repeated it within 0.5 on five of the six stacks that had a value in both codes.", "errors_from_the_lines_bend_and_any_leak_alone": {"permittivity": 0.03, "inverse_capacitance_m2_per_F": 0.3}, "electronic_permittivity": 3.89, "inverse_interface_capacitance_m2_per_F": -2.0, "added_oxide_thickness_A": -0.7}, "bulk_crystal": {"method": "The dielectric response of the film's bulk crystal in r²SCAN+rVV10, along the film's normal, at 0 K and in a fixed cell", "program": "our DFT code", "known_error": "Against measurements, the electronic value was 5% too high on average (41 crystals). The static one was a median of 5% off (43), but up to 60% too high where a mode is soft, and over three times too high in rutile.", "pressure_at_this_lattice_GPa": -1.0, "static_permittivity": 10.5, "electronic_permittivity": 3.87}, "structure": {"about": "As relaxed above. The first 77 atoms are the film's.", "cell_in_the_plane_A": [[5.885, 0.0], [0.0, 5.885]], "symbols": "O Ga O Zn O O Ga Ga O O Zn O O Ga Ga O O Zn O O Ga Ga O O Zn O O Ga Ga O O Zn O O Ga Ga O O Zn O O Ga Ga O O Zn O O Ga Ga O O Zn O O Ga Ga O O Zn O O Ga Ga O O Zn O O Ga Ga O O Zn O Ga O Pd Pd Pd Pd Pd Pd Pd Pd Pd Pd Pd Pd Pd Pd Pd Pd Pd Pd Pd Pd Pd Pd Pd Pd Pd", "positions_A": "4.26 0.33 38.96; 2.90 1.28 38.52; 1.52 2.36 38.59; 5.33 0.00 37.49; 2.93 4.16 36.64; 3.01 1.52 36.58; 1.43 2.93 36.78; 4.31 2.94 36.33; 5.79 1.61 36.44; 5.82 4.25 36.55; 2.96 5.75 35.50; 4.58 2.94 34.45; 1.34 2.92 34.62; 0.06 4.38 34.47; 0.05 1.45 34.48; 1.36 5.85 34.38; 4.59 5.84 34.39; 2.90 2.92 33.43; 0.03 1.31 32.49; 0.04 4.53 32.48; 4.44 -0.03 32.41; 1.50 -0.02 32.38; 2.96 4.53 32.30; 2.96 1.31 32.31; 0.03 2.92 31.36; 1.64 -0.02 30.41; 4.31 -0.02 30.42; 2.97 1.45 30.32; 2.97 4.39 30.32; 4.30 2.92 30.23; 1.64 2.92 30.23; 0.03 -0.02 29.29; 2.97 4.25 28.34; 2.97 1.58 28.34; 1.50 2.92 28.25; 4.44 2.92 28.25; 0.03 1.58 28.16; 0.03 4.25 28.16; 2.97 -0.02 27.21; 4.58 2.92 26.27; 1.36 2.92 26.27; 0.03 4.39 26.18; 0.03 1.45 26.18; 1.36 -0.02 26.08; 4.58 -0.02 26.08; 2.97 2.92 25.14; 0.03 1.31 24.20; 0.03 4.53 24.20; 4.44 -0.02 24.10; 1.50 -0.02 24.11; 2.97 4.53 24.02; 2.97 1.31 24.01; 0.03 2.92 23.06; 1.64 -0.03 22.12; 4.30 -0.03 22.12; 2.97 1.45 22.03; 2.97 4.39 22.04; 4.31 2.92 21.94; 1.64 2.92 21.93; 0.03 5.81 21.00; 2.98 4.25 20.04; 2.98 1.60 20.06; 1.50 2.93 19.93; 4.46 2.93 19.96; 0.04 1.57 19.91; 0.04 4.23 19.83; 3.06 0.00 18.99; 4.57 2.86 17.96; 1.33 2.83 17.94; 5.84 4.34 17.74; 5.89 1.35 18.00; 1.40 5.81 17.79; 4.64 5.84 17.84; 2.98 3.02 16.76; 0.04 4.23 15.85; 2.40 5.51 16.20; 3.05 1.32 15.86; 0.68 5.38 6.00; 0.10 1.26 8.06; 0.68 5.38 10.13; 0.10 1.26 12.22; 0.71 5.39 14.32; 1.86 1.85 6.00; 1.27 3.61 8.06; 1.86 1.85 10.13; 1.28 3.60 12.20; 1.82 1.87 14.25; 4.21 0.67 6.00; 3.63 2.44 8.06; 4.22 0.67 10.14; 3.64 2.45 12.22; 4.28 0.66 14.25; 5.39 3.02 6.00; 4.80 4.79 8.06; 5.39 3.03 10.13; 4.81 4.79 12.21; 5.38 2.99 14.36; 3.04 4.20 6.00; 2.45 0.08 8.06; 3.04 4.20 10.13; 2.44 0.07 12.22; 3.08 4.16 14.36"}, "notes_on_the_results": {"warnings": ["At the interface, 1 O of the film's atoms lost at least half of their bonds within it."]}, "run_times": ["structure search with the learned potential PET-MAD and D3 (102 atoms): 233 s on 16 vCPUs (Intel Xeon).", "r²SCAN+rVV10 relaxation of the stack in our DFT code (102 atoms): 698 s on 16 vCPUs (AMD EPYC).", "r²SCAN+rVV10 gating of the stack with frozen ions in our DFT code (102 atoms): 901 s on 16 vCPUs (AMD EPYC).", "r²SCAN+rVV10 gating of the stack with relaxed ions in our DFT code (102 atoms): 1,856 s on 32 vCPUs (AMD EPYC).", "r²SCAN+rVV10 dielectric response of the bulk crystal in our DFT code (14 atoms): 44 s on 16 vCPUs (AMD EPYC)."]}